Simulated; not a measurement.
{"formula": "Na2V(CO3)(PO4)", "space_group": "P2_1", "property": "electric field gradients and quadrupole couplings", "method": {"name": "r²SCAN+U (U = 1 eV on V)", "program": "dft", "known_error": "In our tests on 74 crystals, none a known magnet or with a U, 83 quadrupole couplings lay typically 10% from the measured ones, but small ones can be far off, and in four salts with nearly degenerate d orbitals Fe's Mössbauer splittings were mostly 1.6 to 3 times too large."}, "notes": ["The gradients are for atoms at rest. Vzz is the tensor's principal value of largest size. A coupling is the size of eQVzz/h, for the isotope's tabulated quadrupole moment Q (Stone, IAEA, INDC(NDS)-0833, 2021). A site's number counts its element's sites in the structure's order.", "The gradients are those of the magnetic state, whose order, uneven filling of the orbitals or slight distortion can give a site a gradient or an asymmetry that the structure's symmetry forbids. Where it makes a site's atoms differ, the largest is given. An NQR line leaves out the hyperfine field of that order, which would split it.", "The remaining notes are on the crystal's structure and ground state.", "In our tests on oxides, the gap in r²SCAN with a U missed measured ones by 0.5 eV on average, and was about as often too wide as too narrow.", "r²SCAN+U can choose the wrong magnetic order, or give one to a crystal that really has none."], "caution": "Some of these results are doubtful; see the notes after them.", "structure": {"cell": {"a": 5.186, "b": 6.395, "c": 8.935, "beta": 91.69}, "sites": [["Na", "2a", 0.2198, 0, 0.0834], ["Na", "2a", 0.2564, 0.2564, 0.7291], ["V", "2a", 0.2148, 0.4688, 0.3381], ["C", "2a", 0.2904, 0.4776, 0.0683], ["P", "2a", 0.2834, 0.9752, 0.424], ["O", "2a", 0.0583, 0.477, 0.121], ["O", "2a", 0.1223, 0.9857, 0.5644], ["O", "2a", 0.2089, 0.7861, 0.3234], ["O", "2a", 0.2297, 0.1652, 0.3207], ["O", "2a", 0.332, 0.459, 0.9314], ["O", "2a", 0.4291, 0.4614, 0.5328], ["O", "2a", 0.4742, 0.4932, 0.1702]], "relaxed_in": "r²SCAN+U (U = 1 eV on V)", "starting_structure": "a calculated one from the Materials Project"}, "values": {"sites": {"Na1": {"Vzz_1e21_V_per_m2": 1.81, "asymmetry": 0.78, "Vzz_axis": "at 88° to its shortest bond (to O)", "isotope": "23Na", "quadrupole_coupling_size_MHz": 4.55, "highest_NQR_line_MHz": 2.49}, "Na2": {"Vzz_1e21_V_per_m2": -0.92, "asymmetry": 0.83, "Vzz_axis": "towards a neighbouring O", "isotope": "23Na", "quadrupole_coupling_size_MHz": 2.33, "highest_NQR_line_MHz": 1.29}, "V": {"Vzz_1e21_V_per_m2": -8.26, "asymmetry": 0.32, "isotope": "51V", "quadrupole_coupling_size_MHz": 10.4, "highest_NQR_line_MHz": 2.2}, "C": {"Vzz_1e21_V_per_m2": 2.8, "asymmetry": 0.29}, "P": {"Vzz_1e21_V_per_m2": -0.85, "asymmetry": 0.34}, "O1": {"Vzz_1e21_V_per_m2": 10.8, "asymmetry": 0.46, "isotope": "17O", "quadrupole_coupling_size_MHz": 6.7, "highest_NQR_line_MHz": 1.94}, "O2": {"Vzz_1e21_V_per_m2": 9.56, "asymmetry": 0.25, "isotope": "17O", "quadrupole_coupling_size_MHz": 5.92, "highest_NQR_line_MHz": 1.75}, "O3": {"Vzz_1e21_V_per_m2": 8.79, "asymmetry": 0.14, "isotope": "17O", "quadrupole_coupling_size_MHz": 5.44, "highest_NQR_line_MHz": 1.63}, "O4": {"Vzz_1e21_V_per_m2": 9.03, "asymmetry": 0.07, "isotope": "17O", "quadrupole_coupling_size_MHz": 5.59, "highest_NQR_line_MHz": 1.67}, "O5": {"Vzz_1e21_V_per_m2": -11.4, "asymmetry": 0.91, "isotope": "17O", "quadrupole_coupling_size_MHz": 7.06, "highest_NQR_line_MHz": 1.89}, "O6": {"Vzz_1e21_V_per_m2": 9.3, "asymmetry": 0.3, "isotope": "17O", "quadrupole_coupling_size_MHz": 5.76, "highest_NQR_line_MHz": 1.7}, "O7": {"Vzz_1e21_V_per_m2": 10.9, "asymmetry": 0.4, "isotope": "17O", "quadrupole_coupling_size_MHz": 6.78, "highest_NQR_line_MHz": 1.97}}}, "ground_state": {"method": "r²SCAN+U", "program": "dft", "energy_above_hull_meV_per_atom": 18, "magnetic_order": "ferromagnetic", "kind_of_order_is_decided_in_this_method": false}, "notes_on_the_results": {"notes": ["Where the asymmetry is near 1, Vzz's sign and axis say little.", "The remaining notes are on the crystal's structure and ground state.", "Another structure of this formula, one from the Materials Project in space group P2_1/m, lies 9 meV per atom below the crystal.", "The magnetic order is undecided, since the lowest states are too close to rank with confidence.", "The electrons with a U may settle in several states, and this is the lowest that a search found in this cell."]}, "run_times": {"this_property": ["r²SCAN+U single point with electric field gradients (24 atoms, 140 k-points, spin-polarised): 32 s on 16 vCPUs (AMD EPYC)."]}}